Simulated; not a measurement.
{"formula": "CaCu3Pt4O12", "space_group": "Im-3", "property": "thermal expansion", "method": {"name": "harmonic phonons by finite displacements in r²SCAN", "program": "Our DFT code for the forces and phonopy 4.13 for the interpolation, with our own scripts for the force constants and sums", "known_error": "In our tests of r²SCAN, 11 of 136 crystals with a measured structure had an imaginary mode, and in 7 crystals whose lowest mode was at 20i to 73i cm⁻¹, VASP's lay within 9 cm⁻¹ of it."}, "notes": ["Its magnetic state has less symmetry than its space group, as has any distortion that comes with it, which can split modes, and where it makes two kinds of one named point, the softer is listed.", "The values leave out spin–orbit coupling.", "The remaining notes are on the crystal's structure and ground state.", "The measured crystal that matches it was made under high pressure, and may be only metastable at normal pressure.", "r²SCAN binds monovalent Cu in oxides too weakly against divalent Cu and the metal, by about 0.1 eV for each Cu atom in our test against measurement. So it makes Cu₂O unstable against CuO and Cu, though the real one is stable.", "A non-collinear magnetic order, of which none was calculated, may be lower.", "r²SCAN can choose the wrong magnetic order, or give one to a crystal that really has none."], "caution": "Some of these results are doubtful; see the notes after them.", "structure": {"cell": {"a": 7.503}, "sites": [["Ca", "2a", 0, 0, 0], ["Cu", "6b", 0, 0.5, 0.5], ["Pt", "8c", 0.25, 0.25, 0.25], ["O", "24g", 0, 0.1687, 0.3062]], "relaxed_in": "r²SCAN", "starting_structure": "a measured one from the Crystallography Open Database"}, "values": {"mean_linear_expansion_at_300_K_1e-6_per_K": null}, "ground_state": {"method": "r²SCAN", "program": "our DFT code", "energy_above_hull_meV_per_atom": 38, "magnetic_order": "antiferromagnetic"}, "notes_on_the_results": {"notes": ["No expansion was calculated, since the quasi-harmonic approximation needs every phonon to be real.", "There are imaginary modes at 5 of the 6 wavevectors that were calculated. The lowest calculated mode is 73i cm⁻¹ at Γ. It has 100% of its kinetic energy on O. O moves furthest. So the crystal would distort at 0 K, unless zero-point motion prevents it. Heat can make such a structure stable, which harmonic phonons can't show.", "The remaining notes are on the crystal's structure and ground state.", "Without a U, the gap in r²SCAN of a compound with moments on an open d shell can be several times too narrow."]}, "run_times": {"this_property": ["Our DFT code, r²SCAN single point, 291 runs (spin-polarised): from 74 s (40 atoms, 128 k-points) to 5.2 min (80 atoms, 64 k-points) on 16 vCPUs, summing to 14 h.", "Our DFT code, PBEsol+U single point, 4 runs (40 atoms, spin-polarised): from 21 s (30 k-points) to 68 s (128 k-points) on 16 vCPUs (AMD EPYC), summing to 2.6 min.", "Our DFT code, PBEsol+U search for the lowest filling of the orbitals (40 atoms, 9 k-points, spin-polarised, light settings): 59 s on 4 vCPUs (AMD EPYC).", "Our DFT code, PBEsol+U relaxation (40 atoms, 48 k-points, spin-polarised, 9 steps): 87 s on 16 vCPUs (AMD EPYC).", "Our DFT code, PBEsol+U single point with band energies, 2 runs (40 atoms, 96 k-points, spin-polarised): 64 s (bands at 5 k-points) and 3.5 min (bands at 102 k-points) on 16 vCPUs (AMD EPYC).", "Our DFT code, PBEsol+U DFPT permittivity and Born charges with their ground state (40 atoms, 96 k-points, spin-polarised): 93 min on 32 vCPUs (Intel Xeon).", "phonopy, phonon spectrum and thermal properties from given force constants (20 atoms): 8 s on 4 vCPUs (AMD EPYC).", "phonopy, phonon density of states from given force constants (20 atoms): 4 s on 4 vCPUs (AMD EPYC).", "Together these used 278 vCPU-hours."]}}